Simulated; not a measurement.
{"formula": "Li3Sc2(PO4)3", "space_group": "P2_1/c", "property": "orbital make-up of the electronic states", "method": {"name": "r²SCAN, with Löwdin's projections of the states", "program": "our DFT code", "known_error": "In our tests on 61 crystals, our DFT code and VASP agreed within 0.05 eV on a centre and 1 point on a share nine times in ten, but another choice of orbitals often changes a share by 10 to 60% of itself, and typically moves a centre by 0.1 eV, or by 0.3 for an early metal's d and 0.7 for a metal's p."}, "notes": ["Our DFT code projects the states on free atoms' orbitals, made orthogonal by Löwdin's method, and our own script averages over energy, so counts and shares are approximate.", "A shell's centre is the mean energy of the middle 80% of its filled states, over all its element's atoms, and its marks are the means around their 10% and 90% points. Its count includes its share of the bonds, so a formally empty shell has one too.", "What a shell has below the lowest energy that is counted, as in the 2s bands of N, O and F, is left out, so its count can be short.", "Energies are from the valence-band top, and states are counted down to −12 eV. A shell may have gaps between its marks, so its centre is a mean and needn't be a level. Weight in a distant band can pull a mark far out, and the centre too.", "The shares of the highest filled and the lowest empty state are means over any states that are degenerate with them. Those within 0.3 eV can differ, since a flatter band nearby can outweigh that state.", "The rest of the states lies in shells that aren't named, such as most elements' outer s, or in no orbital, as between the atoms. Most metals' empty p shells aren't projected on, so their neighbours' counts and shares take in part of that weight.", "The d shell of Sc is wide enough to take in part of the neighbours' states, so its weight in the filled states can be too high.", "The remaining notes are on the crystal's structure and ground state.", "The gap in r²SCAN is typically 20 to 30% too narrow, by our tests."], "structure": {"cell": {"a": 8.876, "b": 8.803, "c": 15.15, "beta": 126.01}, "sites": [["Li", "4e", 0.1102, 0.2308, 0.3211], ["Li", "4e", 0.2745, 0.0837, 0.1998], ["Li", "4e", 0.3337, 0.7053, 0.2572], ["Sc", "4e", 0.1487, 0.5473, 0.3929], ["Sc", "4e", 0.3521, 0.5345, 0.1067], ["P", "4e", 0.027, 0.2454, 0.9899], ["P", "4e", 0.2465, 0.5962, 0.8475], ["P", "4e", 0.4465, 0.1151, 0.8464], ["O", "4e", 0.028, 0.1369, 0.0701], ["O", "4e", 0.0949, 0.1637, 0.9295], ["O", "4e", 0.1133, 0.0289, 0.2686], ["O", "4e", 0.1551, 0.7448, 0.31], ["O", "4e", 0.1612, 0.1257, 0.5571], ["O", "4e", 0.1712, 0.6969, 0.0971], ["O", "4e", 0.2627, 0.0951, 0.8341], ["O", "4e", 0.3089, 0.562, 0.9621], ["O", "4e", 0.3866, 0.5942, 0.5346], ["O", "4e", 0.4088, 0.6007, 0.8361], ["O", "4e", 0.4512, 0.2241, 0.3082], ["O", "4e", 0.457, 0.5089, 0.2774]], "relaxed_in": "r²SCAN", "starting_structure": "a calculated one from the Materials Project"}, "values": {"filled_shells": {"Sc 3d": {"electrons_per_atom": 1.2, "centre_eV": -3.32, "lower_mark_eV": -6.4, "upper_mark_eV": -0.7}, "P 3p": {"electrons_per_atom": 1.0, "centre_eV": -4.92, "lower_mark_eV": -5.6, "upper_mark_eV": -2.8}, "O 2p": {"electrons_per_atom": 5.1, "centre_eV": -2.59, "lower_mark_eV": -5.8, "upper_mark_eV": -0.5}}, "shares_within_0.3_eV_of_the_valence_band_top_percent": {"O 2p": 98, "Sc 3d": 1, "the rest": 1}, "shares_within_0.3_eV_of_the_conduction_band_bottom_percent": {"Sc 3d": 88, "O 2p": 6, "P 3p": 2, "the rest": 4}, "shares_of_the_highest_filled_state_percent": {"O 2p": 99, "the rest": 1}, "shares_of_the_lowest_empty_state_percent": {"Sc 3d": 87, "O 2p": 5, "P 3p": 3, "the rest": 5}}, "ground_state": {"method": "r²SCAN", "program": "our DFT code", "energy_above_hull_meV_per_atom": 19, "magnetic_order": "none"}, "run_times": {"this_property": ["Our DFT code, r²SCAN single point with density of states (80 atoms, 3×3×3 k-mesh, 245-point k-mesh for the density of states): 5.7 min on 16 vCPUs (AMD EPYC)."]}}